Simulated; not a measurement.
{"series": "Ions by the loss of Et from MH3Et, in the gas", "what_changes": "the central atom, M", "about": "These values are gathered from the members' own records, and the series may have further members that aren't given here. A pair of members is compared in the methods that have both. The methods disagree on it if two put it in opposite orders, each by more than any stated margin, and it's otherwise too close to tell if one is within that margin. Signs are counted likewise. A percentage is null where the mean size is within the margin. Agreement between methods doesn't show that they're right.", "quantities": [{"quantity": "the threshold at 0 K of dissociative attachment, with the electron on what is lost, in eV", "methods_and_checks": ["A threshold is the least energy that an electron has to bring for the parts at rest, with no barrier or resonance calculated, and a negative one means that the step gives out energy. Single points in PySCF, in a triple-zeta basis with diffuse functions (quadruple zeta for CCSD(T)), on ωB97X-D3(BJ) structures, with a shared spin–orbit shift and, unless the value is vertical, zero-point energy. A member may never have been made. Each ion has the lowest form that any start reached. Other isomers weren't searched for, and may lie lower. Thresholds of attachment aren't checked against measurements."], "members": [{"member": "e⁻ + SiH3Et → SiH3 + C2H5⁻", "ωB97M-V": 3.87, "PBE0-D3(BJ)": 3.81, "r²SCAN-D4": 3.67, "B2GP-PLYP-D3(BJ)": 3.85, "CCSD(T)": 3.79}, {"member": "e⁻ + GeH3Et → GeH3 + C2H5⁻", "ωB97M-V": 3.38, "PBE0-D3(BJ)": 3.44, "r²SCAN-D4": 3.32, "B2GP-PLYP-D3(BJ)": 3.49, "CCSD(T)": 3.41}, {"member": "e⁻ + SnH3Et → SnH3 + C2H5⁻", "ωB97M-V": 2.97, "PBE0-D3(BJ)": 3.02, "r²SCAN-D4": 2.88, "B2GP-PLYP-D3(BJ)": 3.06, "CCSD(T)": 2.99}], "agreement": {"margin": 0.05, "all methods": {"on_each_member's_sign": {"agree": 3, "disagree": 0}, "on_each_pair's_order": {"agree": 3, "disagree": 0}}, "PBE0-D3(BJ) against ωB97M-V": {"on_each_member's_sign": {"agree": 3, "disagree": 0}, "on_each_pair's_order": {"agree": 3, "disagree": 0}, "mean_difference": 0.0167, "mean_absolute_difference_as_percent_of_the_mean_size": 1.7, "mean_absolute_difference_in_changes_between_members_as_percent_of_their_mean_size": 13.3}, "r²SCAN-D4 against ωB97M-V": {"on_each_member's_sign": {"agree": 3, "disagree": 0}, "on_each_pair's_order": {"agree": 3, "disagree": 0}, "mean_difference": -0.117, "mean_absolute_difference_as_percent_of_the_mean_size": 3.4, "mean_absolute_difference_in_changes_between_members_as_percent_of_their_mean_size": 15.6}, "B2GP-PLYP-D3(BJ) against ωB97M-V": {"on_each_member's_sign": {"agree": 3, "disagree": 0}, "on_each_pair's_order": {"agree": 3, "disagree": 0}, "mean_difference": 0.06, "mean_absolute_difference_as_percent_of_the_mean_size": 2.2, "mean_absolute_difference_in_changes_between_members_as_percent_of_their_mean_size": 14.4}, "CCSD(T) against ωB97M-V": {"on_each_member's_sign": {"agree": 3, "disagree": 0}, "on_each_pair's_order": {"agree": 3, "disagree": 0}, "mean_difference": -0.01, "mean_absolute_difference_as_percent_of_the_mean_size": 1.3, "mean_absolute_difference_in_changes_between_members_as_percent_of_their_mean_size": 12.2}}}, {"quantity": "the threshold at 0 K of dissociative ionisation, in eV", "methods_and_checks": ["A threshold is the least energy that an electron has to bring for the parts at rest, with no barrier or resonance calculated, and a negative one means that the step gives out energy. Single points in PySCF, in a triple-zeta basis with diffuse functions (quadruple zeta for CCSD(T)), on ωB97X-D3(BJ) structures, with a shared spin–orbit shift and, unless the value is vertical, zero-point energy. A member may never have been made. Each ion has the lowest form that any start reached. Other isomers weren't searched for, and may lie lower. The check that follows covers only the members that are marked as within it. On 16 measured thresholds of dissociative ionisation (of halomethanes, three hydrides and three carbonyls), ωB97M-V is off by a mean of 0.25 eV (2.1%), which passes the limit of 3% that was set beforehand, as do its trends."], "members": [{"member": "e⁻ + SiH3Et → SiH3⁺ + C2H5 + 2 e⁻", "ωB97M-V": 11.6, "PBE0-D3(BJ)": 11.65, "r²SCAN-D4": 11.58, "B2GP-PLYP-D3(BJ)": 11.53, "CCSD(T)": 11.66}, {"member": "e⁻ + GeH3Et → GeH3⁺ + C2H5 + 2 e⁻", "ωB97M-V": 11.03, "PBE0-D3(BJ)": 11.07, "r²SCAN-D4": 11.03, "B2GP-PLYP-D3(BJ)": 11.05, "CCSD(T)": 11.16}, {"member": "e⁻ + SnH3Et → SnH3⁺ + C2H5 + 2 e⁻", "ωB97M-V": 10.28, "PBE0-D3(BJ)": 10.26, "r²SCAN-D4": 10.19, "B2GP-PLYP-D3(BJ)": 10.28, "CCSD(T)": 10.39}], "agreement": {"margin": 0.05, "all methods": {"on_each_member's_sign": {"agree": 3, "disagree": 0}, "on_each_pair's_order": {"agree": 3, "disagree": 0}}, "PBE0-D3(BJ) against ωB97M-V": {"on_each_member's_sign": {"agree": 3, "disagree": 0}, "on_each_pair's_order": {"agree": 3, "disagree": 0}, "mean_difference": 0.0233, "mean_absolute_difference_as_percent_of_the_mean_size": 0.3, "mean_absolute_difference_in_changes_between_members_as_percent_of_their_mean_size": 5.3}, "r²SCAN-D4 against ωB97M-V": {"on_each_member's_sign": {"agree": 3, "disagree": 0}, "on_each_pair's_order": {"agree": 3, "disagree": 0}, "mean_difference": -0.0367, "mean_absolute_difference_as_percent_of_the_mean_size": 0.3, "mean_absolute_difference_in_changes_between_members_as_percent_of_their_mean_size": 6.8}, "B2GP-PLYP-D3(BJ) against ωB97M-V": {"on_each_member's_sign": {"agree": 3, "disagree": 0}, "on_each_pair's_order": {"agree": 3, "disagree": 0}, "mean_difference": -0.0167, "mean_absolute_difference_as_percent_of_the_mean_size": 0.3, "mean_absolute_difference_in_changes_between_members_as_percent_of_their_mean_size": 6.8}, "CCSD(T) against ωB97M-V": {"on_each_member's_sign": {"agree": 3, "disagree": 0}, "on_each_pair's_order": {"agree": 3, "disagree": 0}, "mean_difference": 0.1, "mean_absolute_difference_as_percent_of_the_mean_size": 0.9, "mean_absolute_difference_in_changes_between_members_as_percent_of_their_mean_size": 5.3}}}, {"quantity": "the threshold at 0 K of dissociative attachment, with the electron on what remains, in eV", "methods_and_checks": ["A threshold is the least energy that an electron has to bring for the parts at rest, with no barrier or resonance calculated, and a negative one means that the step gives out energy. Single points in PySCF, in a triple-zeta basis with diffuse functions (quadruple zeta for CCSD(T)), on ωB97X-D3(BJ) structures, with a shared spin–orbit shift and, unless the value is vertical, zero-point energy. A member may never have been made. Each ion has the lowest form that any start reached. Other isomers weren't searched for, and may lie lower. Thresholds of attachment aren't checked against measurements."], "members": [{"member": "e⁻ + SiH3Et → SiH3⁻ + C2H5", "ωB97M-V": 2.18, "PBE0-D3(BJ)": 2.11, "r²SCAN-D4": 1.96, "B2GP-PLYP-D3(BJ)": 2.27, "CCSD(T)": 2.19}, {"member": "e⁻ + GeH3Et → GeH3⁻ + C2H5", "ωB97M-V": 1.51, "PBE0-D3(BJ)": 1.48, "r²SCAN-D4": 1.3, "B2GP-PLYP-D3(BJ)": 1.62, "CCSD(T)": 1.58}, {"member": "e⁻ + SnH3Et → SnH3⁻ + C2H5", "ωB97M-V": 0.86, "PBE0-D3(BJ)": 0.8, "r²SCAN-D4": 0.6, "B2GP-PLYP-D3(BJ)": 0.9, "CCSD(T)": 0.88}], "agreement": {"margin": 0.05, "all methods": {"on_each_member's_sign": {"agree": 3, "disagree": 0}, "on_each_pair's_order": {"agree": 3, "disagree": 0}}, "PBE0-D3(BJ) against ωB97M-V": {"on_each_member's_sign": {"agree": 3, "disagree": 0}, "on_each_pair's_order": {"agree": 3, "disagree": 0}, "mean_difference": -0.0533, "mean_absolute_difference_as_percent_of_the_mean_size": 3.5, "mean_absolute_difference_in_changes_between_members_as_percent_of_their_mean_size": 3.0}, "r²SCAN-D4 against ωB97M-V": {"on_each_member's_sign": {"agree": 3, "disagree": 0}, "on_each_pair's_order": {"agree": 3, "disagree": 0}, "mean_difference": -0.23, "mean_absolute_difference_as_percent_of_the_mean_size": 15.2, "mean_absolute_difference_in_changes_between_members_as_percent_of_their_mean_size": 3.8}, "B2GP-PLYP-D3(BJ) against ωB97M-V": {"on_each_member's_sign": {"agree": 3, "disagree": 0}, "on_each_pair's_order": {"agree": 3, "disagree": 0}, "mean_difference": 0.08, "mean_absolute_difference_as_percent_of_the_mean_size": 5.3, "mean_absolute_difference_in_changes_between_members_as_percent_of_their_mean_size": 5.3}, "CCSD(T) against ωB97M-V": {"on_each_member's_sign": {"agree": 3, "disagree": 0}, "on_each_pair's_order": {"agree": 3, "disagree": 0}, "mean_difference": 0.0333, "mean_absolute_difference_as_percent_of_the_mean_size": 2.2, "mean_absolute_difference_in_changes_between_members_as_percent_of_their_mean_size": 4.5}}}]}